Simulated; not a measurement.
{"formula": "Y4PdGa12", "space_group": "Im-3m", "property": "relaxed structure and formation energy", "method": {"name": "r²SCAN", "program": "dft", "known_error": "On alloys and other crystals with few anions or none in our tests, it missed measured formation enthalpies by 0.05 eV per atom and volumes by 1.5% on average. Its competing phases and elements may have used one too. Put on one zero, their energies agreed within 0.13 meV per atom in nine of ten, but about one magnetic run in fifty ended in another state."}, "notes": ["A learned potential took the relaxation's first steps, and DFT finished it. No distortion of lower symmetry was looked for, except any that an order of spins or orbitals brings, so the crystal may be unstable against one.", "The hull is built from a list of measured and predicted phases of these elements, in the same method. Most of those were relaxed by a learned potential and then loosely by DFT, which in a few left the potential's cell as it was.", "In our tests the cohesive energies of 22 transition metals missed by 0.4 eV per atom on average, and a compound carries its elements' errors in proportion.", "The states at the Fermi level are averaged over about 0.1 eV.", "A label such as Ga1 counts that element's sites, in the structure's order.", "Our list of phases has no other structure of this formula, so none was compared."], "values": {"formation_energy_eV_per_atom": -0.643, "energy_above_hull_meV_per_atom": 0, "cohesive_energy_eV_per_atom": 3.86, "band_gap_eV": 0.0, "states_at_fermi_level_per_eV_per_atom": 0.19, "unenhanced_sommerfeld_coefficient_mJ_per_K2_per_mol_of_atoms": 0.44, "density_g_per_cm3": 6.83, "volume_Å3_per_atom": 18.58, "magnetic_order": "none", "dimensions_of_bonding": 3, "is_polar": false, "nearest_neighbours_Å": {"Pd–Ga": 2.55, "Ga–Ga": 2.76, "Y–Ga": 3.03}, "neighbours": {"Y": "12 Ga (6 at 3.03 and 6 at 3.06 Å) [cuboctahedron]", "Pd": "6 Ga at 2.55 Å [octahedron]", "Ga1": "8 Ga (4 at 2.76 and 4 at 3.03 Å) and 4 Y at 3.03 Å [cuboctahedron]", "Ga2": "1 Pd at 2.55 Å, 4 Ga at 2.76 Å and 4 Y at 3.06 Å"}, "shortest_distances_of_other_pairs_Å": {"Y–Pd": 3.72}, "lowest_mixture_of_other_formulas": [{"formula": "Y2Ga5", "space_group": "C2/m", "share_of_atoms": 0.549, "formation_energy_eV_per_atom": -0.669, "structure_is_by_analogy": true}, {"formula": "Y4Pd3Ga16", "space_group": "P4/mmm", "share_of_atoms": 0.451, "formation_energy_eV_per_atom": -0.608, "structure_is_from": "Alexandria"}], "energy_above_that_mixture_meV_per_atom": -2}, "structure": {"cell": {"a": 8.581}, "sites": [["Y", "8c", 0.25, 0.25, 0.25], ["Pd", "2a", 0, 0, 0], ["Ga", "12d", 0.25, 0, 0.5], ["Ga", "12e", 0.2977, 0, 0]], "relaxed_in": "r²SCAN", "before_relaxation": {"source": "a calculated one from the Materials Project", "space_group": "Im-3m", "cell": {"a": 8.582}, "sites": [["Y", "8c", 0.25, 0.25, 0.25], ["Pd", "2a", 0, 0, 0], ["Ga", "12d", 0.25, 0, 0.5], ["Ga", "12e", 0.2976, 0, 0]]}}, "notes_on_the_results": {"notes": ["The formation energy is relative to hcp Y (ferromagnetic in r²SCAN, unlike the real metal; the moments lower it by about 40 meV per atom), fcc Pd (ferromagnetic in r²SCAN, unlike the real metal; the moments lower it by about 10 meV per atom) and α-Ga.", "The relaxed crystal is itself among the listed phases, one from the Materials Project, and the Materials Project or the COD lists a sample in its space group.", "No moments survive from a start with parallel spins."]}, "run_times": {"relaxation_and_ground_state": ["r²SCAN single point, 4 runs (17 atoms): from 9 s (3×3×3 k-mesh, spin-polarised) to 17 s (7×7×7 k-mesh) on 4 vCPUs (AMD EPYC), summing to 50 s.", "r²SCAN relaxation (17 atoms, 5×5×5 k-mesh, 4 steps): 9 s on 16 vCPUs (AMD EPYC).", "r²SCAN single point with band energies (17 atoms, 6×6×6 k-mesh, bands at 47 k-points): 10 s on 16 vCPUs (AMD EPYC).", "Together these used 8.4 vCPU-minutes."]}}